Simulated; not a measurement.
{"formula": "MgZnSe2", "space_group": "P-4m2", "property": "surface energy and band edges", "of": {"face": "(1 1 2)", "termination": "MgZnSe2, with MgZnSe2 at 2.05 Å beneath it as cut"}, "method": {"name": "r²SCAN+rVV10 on a slab, with HSE06 for the band edges that are marked so", "program": "dft", "known_error": "In our tests on ten faces, ionisation energies were on average 0.4 eV off in HSE06 and 0.8 in r²SCAN, and up to 1.1 and 1.7 too low (MgO), and seven faces' affinities 0.3 and 0.4 eV off on average, and up to 0.9 and 1.2; the surface energy is untested."}, "notes": ["The cut breaks 4.2 Mg–Se (2.55 Å) and 4.2 Zn–Se (2.46 Å) bonds per nm², for the two new faces together.", "The slab is bare and stoichiometric. A learned potential (PET-OMat) chose its cut and starting positions, from which r²SCAN+rVV10 relaxed it, with its middle held. A reconstruction may have been missed.", "The remaining notes are on the crystal's structure and ground state.", "The gap in r²SCAN+rVV10 is typically 20 to 30% too narrow, by our tests."], "caution": "The crystal's structure or ground state is in some doubt; see the notes after the results.", "structure": {"cell": {"a": 4.08, "c": 5.817}, "sites": [["Mg", "1a", 0, 0, 0], ["Zn", "1c", 0.5, 0.5, 0.5], ["Se", "2g", 0, 0.5, 0.2629]], "relaxed_in": "r²SCAN+rVV10", "starting_structure": "an ordered model of a disordered alloy, made by putting other elements into a structure from the Materials Project or the Crystallography Open Database and relaxing it with the learned potential PET-OMat", "slab": {"atoms": 40, "thickness_A": 20.5, "surface_cell": {"a": 5.77, "b": 8.19, "gamma": 90.0}}}, "values": {"surface_energy_J_per_m2": 0.58, "ionisation_energy_eV": 6.26, "electron_affinity_eV": 3.83, "ionisation_energy_hse06_eV": 6.59, "electron_affinity_hse06_eV": 3.65, "gap_at_face_eV": 2.43, "tensile_surface_stress_averaged_over_directions_N_per_m": 0.2, "outer_atoms_move_out_from_slab_middle_A": {"Se": 0.15, "Mg": -0.4, "Zn": -0.5}}, "ground_state": {"method": "r²SCAN+rVV10", "program": "dft", "energy_above_hull_meV_per_atom": 30, "magnetic_order": "none"}, "notes_on_the_results": {"notes": ["The remaining notes are on the crystal's structure and ground state.", "Another structure of this formula, one from Alexandria in space group Pna2_1, lies 6 meV per atom below the crystal."]}, "run_times": {"this_property": ["The learned potential PET-OMat, first guess at the structure, which DFT may not use (4 atoms): 10 s on 4 vCPUs (Intel Xeon).", "The learned potential PET-OMat, screening and relaxations of candidate slabs, 3 runs (at most 128 atoms): from 26 s (1 face) to 1.9 min (12 faces) on 16 vCPUs, summing to 2.8 min.", "r²SCAN+rVV10 single point, 4 runs (cell with vacuum): from 12 s to 21 s (both of those: 24 atoms, 20 k-points) on 16 vCPUs (AMD EPYC), summing to 72 s.", "r²SCAN+rVV10 single point, 9 runs: from 7 s (4 atoms, 120 k-points) to 45 s (32 atoms, 16 k-points, cell with vacuum) on 4 vCPUs, summing to 3.4 min.", "r²SCAN+rVV10 relaxation in a fixed cell, 6 runs (cell with vacuum): from 9 s (24 atoms, 9 k-points, 4 steps) to 26 s (40 atoms, 6 k-points, 4 steps) on 16 vCPUs (AMD EPYC), summing to 89 s.", "r²SCAN+rVV10 single point with band energies, 3 runs (cell with vacuum): from 27 s (32 atoms, 16 k-points, bands at 17 k-points) to 57 s (40 atoms, 12 k-points, bands at 22 k-points) on 16 vCPUs (AMD EPYC), summing to 2.2 min.", "r²SCAN+rVV10 single point with band energies, 2 runs (4 atoms, bands at 1 k-point): 8 s (64 k-points) and 11 s (108 k-points) on 4 vCPUs (Intel Xeon).", "HSE06 single point with band energies (4 atoms, 108 k-points, bands at 1 k-point): 11 s on 16 vCPUs (AMD EPYC).", "HSE06 single point, 3 runs (cell with vacuum): from 1.8 min (16 atoms, 9 k-points) to 9.2 min (28 atoms, 6 k-points) on 16 vCPUs (AMD EPYC), summing to 14 min.", "Together these used 6.1 vCPU-hours.", "These runs were for 3 cuts of its faces together."]}}